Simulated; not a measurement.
{"formula": "CaIrO3", "space_group": "Pnma", "property": "vacancy", "of": {"defect": "Ca vacancy", "charge": 0}, "method": {"name": "r²SCAN supercell, relaxed in a fixed cell", "program": "dft", "known_error": "In 25 pure metals the vacancy's energy was 0.3 eV from the measured one on average and up to 1.1 eV off; no alloy or metallic compound was checked, and of magnetic compounds only two oxides, whose O vacancies were 0.3 and 0.9 eV too high."}, "notes": ["It is in a ferromagnetic supercell of 80 atoms that repeats every 10.6 Å.", "In the compound the chemical potential of Ca is at most its element's, and wherever it is lower, the vacancy costs less by as much.", "The values leave out spin–orbit coupling.", "The remaining notes are on the crystal's structure and ground state.", "A real form can lie above another if it is made at high pressure or temperature. DFT can also misrank two forms, as r²SCAN puts rutile above anatase, and hcp Co above bcc.", "Without a U, r²SCAN can turn an insulating oxide or halide with moments into a metal.", "r²SCAN can give a metal moments that are too large, or that the real one lacks, and can choose the wrong order."], "caution": "The crystal's structure or ground state is in some doubt; see the notes after the results.", "structure": {"cell": {"a": 5.632, "b": 7.657, "c": 5.296}, "sites": [["Ca", "4c", 0.0653, 0.25, 0.4798], ["Ir", "4a", 0, 0, 0], ["O", "4c", 0.4593, 0.25, 0.6082], ["O", "8d", 0.1965, 0.5532, 0.69]], "relaxed_in": "r²SCAN", "starting_structure": "a calculated one from the Materials Project"}, "values": {"formation_energy_with_its_atom_put_in_its_element_eV": 7.06, "the_same_with_no_atom_moved_eV": 7.76, "element_as": "fcc Ca (space group Fm-3m)", "change_of_net_moment_muB": 2.1}, "ground_state": {"method": "r²SCAN", "program": "dft", "energy_above_hull_meV_per_atom": 39, "magnetic_order": "ferromagnetic"}, "notes_on_the_results": {"notes": ["Relaxing moves the nearest atoms: 8 O by 0.01 to 0.12 Å outwards.", "A learned potential (PET-OMat) gave DFT its first guess, and found no other low minimum by pushing the atoms around this vacancy.", "The remaining notes are on the crystal's structure and ground state.", "The crystal lies 39 meV per atom above another structure of this formula, a measured one (COD 9010357) in space group Cmcm.", "The moments vanish in a run with spin–orbit coupling, so the magnetic order that is given may exist only without it."]}, "run_times": {"this_property": ["The learned potential PET-OMat, relaxations of a supercell with a vacancy (79 atoms, 1 defect position): 66 s on 16 vCPUs (AMD EPYC).", "r²SCAN relaxation in a fixed cell, 2 runs (16 k-points, spin-polarised, 5 steps): 1.8 min (79 atoms) and 1.8 min (80 atoms) on 16 vCPUs (AMD EPYC).", "r²SCAN single point, 2 runs (spin-polarised): 25 s (20 atoms, 768 k-points) and 71 s (79 atoms, 16 k-points) on 16 vCPUs (AMD EPYC).", "r²SCAN single point (20 atoms, 64 k-points, spin-polarised): 23 s on 4 vCPUs (Intel Xeon 6975P-C).", "r²SCAN single point (79 atoms, 192 k-points, spin-polarised): 8.4 min on 32 vCPUs (AMD EPYC).", "Together these used 6.2 vCPU-hours.", "Its runs, timed or not, include those on the perfect crystal, but not any shared ones behind its element's energy."]}}